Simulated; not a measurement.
{"formula": "Sc2HfZn5", "space_group": "I4/mmm", "property": "Bader charges", "method": {"name": "r²SCAN, with Bader's analysis of the density", "program": "our DFT code", "known_error": "In our tests on over 100 crystals, our DFT code's and VASP's mean charges of an element differed by 0.01 e in the median, and by about 0.3 e at most, in perchlorates, where our DFT code's match a calculation with all the electrons."}, "notes": ["Sites are numbered by element in the order of the structure's list, and are given only where an element's atoms differ by 0.05 e or more.", "A Bader charge is not an oxidation state: in a salt it's usually smaller, and in an alloy it also counts how the atoms share the space.", "Our own script averages the atoms' charges, and gives any maximum of the density on a bond between two like atoms of a non-metal or metalloid to those atoms.", "Electrons between the atoms, as in an electride, count as an atom's unless the density has a maximum there.", "The values leave out spin–orbit coupling."], "caution": "The crystal's structure or ground state is in some doubt; see the notes after the results.", "values": {"mean_charges_e": {"Sc": 1.39, "Hf": 1.25, "Zn": -0.81}, "charges_of_unlike_sites_e": {"Zn1": -0.15, "Zn2": -0.97}, "mean_basin_volumes_Å3": {"Sc": 12.1, "Hf": 15.8, "Zn": 19.1}}, "structure": {"cell": {"a": 4.512, "c": 13.309}, "sites": [["Sc", "4e", 0, 0, 0.2586], ["Hf", "2a", 0, 0, 0], ["Zn", "2b", 0, 0, 0.5], ["Zn", "8g", 0, 0.5, 0.1172]], "relaxed_in": "r²SCAN", "starting_structure": "a calculated one from the Alexandria database"}, "ground_state": {"method": "r²SCAN", "program": "our DFT code", "energy_above_hull_meV_per_atom": 78, "magnetic_order": "ferromagnetic", "kind_of_order_is_decided_in_this_method": false}, "notes_on_the_results": {"notes": ["The remaining notes are on the crystal's structure and ground state.", "The magnetic order is undecided, since a rougher run with opposed spins, which are slight within the atomic spheres, ended near or below parallel spins and wasn't followed up. DFT often gives a metal weak moments that the real one lacks, so this one's may not be real."]}, "run_times": {"this_property": ["Our DFT code, r²SCAN single point with Bader charges (8 atoms, 800 k-points, spin-polarised): 76 s on 4 vCPUs (AMD EPYC)."]}}